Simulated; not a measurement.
{"formula": "CaNiF4", "space_group": "C2/c", "property": "altermagnetism and spin splitting", "method": {"name": "r²SCAN+U (U = 2.4 eV on Ni)", "program": "dft", "known_error": "Its classing of a given order agreed with a second analysis for all 137 antiferromagnets in our tests, so it is as sure as the calculated order and structure."}, "notes": ["In the calculated order, spins are opposed in all of the Ni–Ni pairs at 3.74 Å and in none at 5.24 Å. The real crystal's pattern can be another.", "The remaining notes are on the crystal's structure and ground state.", "In our tests on five chlorides and bromides, the gap in r²SCAN with a U was up to 1.5 eV too narrow. We have tested no fluoride, whose gap may be several eV too narrow.", "r²SCAN+U can choose the wrong magnetic order, or give one to a crystal that really has none."], "caution": "Some of these results are doubtful; see the notes after them.", "values": {"is_altermagnet": false, "largest_spin_moment_within_a_sphere_μB": 1.72, "best_other_order_less_best_altermagnet_meV_per_magnetic_atom": -0.5}, "structure": {"cell": {"a": 11.335, "b": 5.244, "c": 5.328, "beta": 112.24}, "sites": [["Ca", "4e", 0, 0.2404, 0.25], ["Ni", "4c", 0.25, 0.25, 0], ["F", "8f", 0.1068, 0.4321, 0.0047], ["F", "8f", 0.1486, 0.0441, 0.6514]], "relaxed_in": "r²SCAN+U (U = 2.4 eV on Ni)", "starting_structure": "a calculated one from the Alexandria database"}, "ground_state": {"method": "r²SCAN+U", "program": "dft", "energy_above_hull_meV_per_atom": 73, "magnetic_order": "antiferromagnetic"}, "notes_on_the_results": {"notes": ["It isn't an altermagnet, since a translation takes one spin's atoms to the other's, which makes the two spins' bands the same at every k-point. Of the orders that were searched, the best altermagnet lies within 0.5 meV per Ni of it, which is too close to rank. That compares the best order of each sort on the structure and k-points of the search's rougher runs, and so leaves out what each gains by relaxing."]}}